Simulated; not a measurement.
{"formula": "BaSb3", "space_group": "C2/m", "property": "surface energy and work function", "of": {"face": "(1 0 0)", "termination": "Sb, with 2 Sb at 1.50 Å beneath it as cut"}, "method": {"name": "r²SCAN+rVV10 on a slab", "program": "dft", "known_error": "In our r²SCAN tests, work functions were 0.2 eV too low on average and up to 0.7 (37 faces of 16 crystals), and five elements' mean surface energies within 21% of measurement; compounds' are untested."}, "notes": ["The surface stress is rough: in our test on one face of a metal, it went from 0.8 to 1.9 N/m with the mesh and the thickness.", "The cut isn't flat, but goes round some atoms.", "The cut breaks 10.8 Ba–Sb (3.59 to 3.61 Å) and 1.8 Sb–Sb (2.86 Å) bonds per nm², for the two new faces together.", "The slab is bare and stoichiometric. A learned potential (PET-OMat) chose its cut and starting positions, from which r²SCAN+rVV10 relaxed it. A reconstruction may have been missed, and no other thickness was tried.", "The values leave out spin–orbit coupling."], "caution": "Some of these results are doubtful; see the notes after them.", "values": {"surface_energy_J_per_m2": 0.57, "work_function_eV": 3.98, "tensile_surface_stress_averaged_over_directions_N_per_m": 0.9, "outer_atoms_move_out_from_slab_middle_A": {"Sb": -0.85}}, "structure": {"cell": {"a": 10.831, "b": 8.559, "c": 6.502, "beta": 112.53}, "sites": [["Ba", "4i", 0.1636, 0, 0.323], ["Sb", "4i", 0.4877, 0, 0.7733], ["Sb", "8j", 0.1381, 0.2216, 0.7984]], "relaxed_in": "r²SCAN+rVV10", "starting_structure": "a calculated one from the Materials Project", "slab": {"atoms": 24, "thickness_A": 15.0, "surface_cell": {"a": 6.5, "b": 8.56, "gamma": 90.0}}}, "ground_state": {"method": "r²SCAN+rVV10", "program": "dft", "energy_above_hull_meV_per_atom": 0, "magnetic_order": "none"}, "notes_on_the_results": {"notes": ["Relaxing moves Sb atoms by up to 1.5 Å, so the values are of a face that has rearranged, and may no longer end as it was cut."]}, "run_times": {"this_property": ["The learned potential PET-OMat, first guess at the structure, which DFT may not use (8 atoms): 9 s on 4 vCPUs (Intel Xeon).", "The learned potential PET-OMat, screening and relaxations of candidate slabs, 3 runs (at most 112 atoms): from 27 s (1 face) to 2.5 min (12 faces) on 16 vCPUs, summing to 3.5 min.", "r²SCAN+rVV10 relaxation in a fixed cell, 3 runs (cell with vacuum): from 47 s (24 atoms, 36 k-points, 5 steps) to 50 s (24 atoms, 30 k-points, 7 steps) on 16 vCPUs (AMD EPYC), summing to 2.4 min.", "r²SCAN+rVV10 single point, 6 runs: from 21 s (8 atoms, 704 k-points) to 42 s (24 atoms, 63 k-points, cell with vacuum) on 16 vCPUs (AMD EPYC), summing to 3.1 min.", "Together these used 2.4 vCPU-hours.", "These runs were for 3 cuts of its faces together."]}}